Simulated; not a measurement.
{"formula": "SnHPO4", "space_group": "P2_1/c", "property": "phonon spectrum", "method": {"name": "harmonic phonons by finite displacements in r²SCAN+rVV10", "program": "The DFT code for the forces and phonopy 4.13 for the interpolation, with our own scripts for the force constants and sums", "known_error": "In our tests of r²SCAN on insulators without moments, the highest optical frequency at Γ, without any longitudinal shift, was typically 1.3% from the measured one (91 crystals) and the entropy at 298 K 1.2% (62), with nine in ten within about 6 and 4%, but one soft polar mode was 30% too low."}, "notes": ["The force constants are from frozen waves at 10 distinct wavevectors, on a superlattice that is at least 11 Å across.", "The LO–TO splitting is from Born charges and ε∞ found by perturbation theory with r²SCAN.", "The optical frequencies at Γ are without the shift of the longitudinal modes.", "The sums over the modes are given whether or not the crystal survives to each temperature, and leave out anharmonicity and thermal expansion.", "An instability between the calculated wavevectors could be missed, as could a weak one to a uniform strain.", "The Debye temperature is that of a Debye spectrum with the same mean frequency, and can lie far from the usual one, which rests on the sound waves.", "Wavevectors q are in the reciprocal axes of the conventional cell.", "The values leave out spin–orbit coupling.", "The remaining notes are on the crystal's structure and ground state.", "The gap in r²SCAN+rVV10 is typically 20 to 30% too narrow, by our tests."], "caution": "Some of these results are doubtful; see the notes after them.", "structure": {"cell": {"a": 4.595, "b": 13.431, "c": 5.753, "beta": 98.37}, "sites": [["Sn", "4e", 0.0609, 0.1552, 0.119], ["H", "4e", 0.4118, 0.0131, 0.7093], ["P", "4e", 0.4184, 0.6506, 0.9251], ["O", "4e", 0.186, 0.7183, 0.7864], ["O", "4e", 0.3127, 0.2135, 0.4658], ["O", "4e", 0.3039, 0.59, 0.1151], ["O", "4e", 0.4878, 0.0805, 0.7699]], "relaxed_in": "r²SCAN+rVV10", "starting_structure": "a measured one from the Crystallography Open Database"}, "values": {"has_imaginary_modes": null, "highest_frequency_cm-1": 2967, "optical_frequencies_at_gamma_cm-1": [20, 36, 62, 62, 64, 67, 82, 102, 106, 115, 119, 127, 128, 142, 149, 150, 151, 156, 160, 162, 171, 173, 174, 185, 190, 206, 213, 213, 221, 266, 277, 288, 300, 390, 396, 402, 403, 436, 441, 459, 473, 508, 522, 526, 528, 534, 539, 550, 551, 555, 562, 567, 577, 858, 859, 868, 879, 902, 913, 920, 930, 968, 971, 972, 990, 991, 1001, 1022, 1022, 1072, 1092, 1094, 1113, 1242, 1243, 1299, 1300, 2765, 2765, 2833, 2957], "highest_longitudinal_frequency_at_gamma_cm-1": 2967, "frequencies_at_zone_boundary_cm-1": {"q = (0, 1/2, 0)": [16, 16, 18, 18, 56, 56, 61, 61, 71, 71, 105, 105, 119, 119, 128, 128, 141, 141, 151, 151, 161, 161, 169, 169, 172, 172, 191, 191, 218, 218, 226, 226, 271, 271, 299, 299, 393, 393, 403, 403, 438, 438, 467, 467, 515, 515, 528, 528, 542, 542, 553, 553, 565, 565, 576, 576, 859, 859, 878, 878, 906, 906, 926, 926, 972, 972, 990, 990, 998, 998, 1032, 1032, 1083, 1083, 1122, 1122, 1243, 1243, 1300, 1300, 2765, 2765, 2958, 2958], "q = (1/2, 0, 0)": [43, 48, 58, 64, 71, 91, 97, 104, 104, 107, 110, 112, 114, 116, 117, 132, 140, 147, 154, 157, 161, 161, 172, 178, 183, 212, 215, 219, 236, 240, 241, 241, 259, 272, 300, 318, 367, 370, 375, 380, 415, 421, 426, 431, 524, 525, 528, 532, 534, 541, 542, 543, 563, 577, 580, 601, 858, 860, 876, 884, 907, 909, 927, 930, 964, 972, 977, 984, 996, 1017, 1059, 1071, 1081, 1084, 1097, 1114, 1242, 1243, 1298, 1300, 2766, 2767, 2820, 2832], "q = (1/2, 1/2, 0)": [45, 45, 63, 63, 81, 81, 103, 103, 105, 105, 109, 109, 117, 117, 125, 125, 143, 143, 155, 155, 159, 159, 174, 174, 197, 197, 214, 214, 240, 240, 250, 250, 259, 259, 310, 310, 369, 369, 378, 378, 418, 418, 428, 428, 522, 522, 531, 531, 537, 537, 542, 542, 567, 567, 594, 594, 859, 859, 880, 880, 909, 909, 929, 929, 967, 967, 981, 981, 1007, 1007, 1066, 1066, 1084, 1084, 1104, 1104, 1243, 1243, 1299, 1299, 2767, 2767, 2826, 2826], "q = (0, 0, 1/2)": [50, 50, 58, 58, 71, 71, 85, 85, 96, 96, 101, 101, 129, 129, 135, 135, 143, 143, 151, 151, 162, 162, 177, 177, 196, 196, 208, 208, 233, 233, 250, 250, 266, 266, 300, 300, 390, 390, 396, 396, 434, 434, 447, 447, 513, 513, 523, 523, 530, 530, 534, 534, 576, 576, 599, 599, 860, 860, 866, 866, 909, 909, 925, 925, 974, 974, 980, 980, 998, 998, 1025, 1025, 1093, 1093, 1130, 1130, 1266, 1266, 1295, 1295, 2774, 2774, 2832, 2832], "q = (0, 1/2, 1/2)": [53, 53, 56, 56, 66, 66, 86, 86, 92, 92, 109, 109, 127, 127, 136, 136, 142, 142, 155, 155, 155, 155, 181, 181, 198, 198, 204, 204, 242, 242, 246, 246, 263, 263, 300, 300, 390, 390, 396, 396, 433, 433, 446, 446, 515, 515, 523, 523, 529, 529, 535, 535, 575, 575, 599, 599, 860, 860, 866, 866, 909, 909, 924, 924, 974, 974, 980, 980, 998, 998, 1025, 1025, 1093, 1093, 1130, 1130, 1266, 1266, 1295, 1295, 2775, 2775, 2832, 2832], "q = (1/2, 0, 1/2)": [65, 65, 67, 67, 80, 80, 84, 84, 97, 97, 100, 100, 108, 108, 126, 126, 140, 140, 143, 143, 159, 159, 167, 167, 178, 178, 202, 202, 218, 218, 228, 228, 251, 251, 300, 300, 369, 369, 380, 380, 439, 439, 449, 449, 527, 527, 535, 535, 542, 542, 543, 543, 555, 555, 577, 577, 859, 859, 878, 878, 911, 911, 927, 927, 970, 970, 972, 972, 1015, 1015, 1039, 1039, 1080, 1080, 1099, 1099, 1255, 1255, 1292, 1292, 2767, 2767, 2825, 2825], "q = (1/2, 1/2, 1/2)": [65, 65, 66, 66, 79, 79, 85, 85, 95, 95, 102, 102, 110, 110, 125, 125, 137, 137, 143, 143, 161, 161, 166, 166, 177, 177, 206, 206, 218, 218, 224, 224, 253, 253, 298, 298, 369, 369, 380, 380, 439, 439, 449, 449, 531, 531, 532, 532, 542, 542, 543, 543, 555, 555, 577, 577, 860, 860, 877, 877, 912, 912, 927, 927, 970, 970, 973, 973, 1015, 1015, 1039, 1039, 1081, 1081, 1099, 1099, 1255, 1255, 1292, 1292, 2767, 2767, 2825, 2825]}, "dispersion_cm-1": {"(ζ, 0, 0)": {"ζ = 0": [0, 0, 0, 20, 36, 62, 64, 67, 77, 82, 102, 106, 119, 119, 128, 129, 142, 150, 151, 156, 159, 160, 162, 173, 174, 185, 190, 206, 208, 213, 221, 243, 266, 277, 288, 300, 391, 395, 402, 403, 436, 443, 459, 473, 508, 526, 528, 533, 533, 539, 550, 551, 555, 562, 568, 577, 858, 859, 868, 882, 902, 916, 920, 930, 968, 972, 989, 991, 1001, 1003, 1022, 1072, 1088, 1092, 1113, 1115, 1242, 1243, 1299, 1300, 2765, 2765, 2833, 2965], "ζ = 1/4*": [33, 34, 40, 62, 73, 78, 80, 80, 89, 103, 105, 106, 118, 127, 130, 131, 136, 138, 154, 155, 161, 163, 166, 166, 184, 200, 203, 212, 218, 220, 237, 245, 264, 265, 298, 308, 379, 385, 389, 390, 424, 432, 442, 454, 517, 525, 528, 533, 533, 539, 543, 547, 556, 572, 572, 595, 858, 859, 876, 876, 905, 913, 923, 933, 965, 973, 980, 988, 999, 1020, 1044, 1072, 1083, 1088, 1101, 1114, 1242, 1243, 1299, 1300, 2766, 2766, 2826, 2878], "ζ = 1/2": [43, 48, 58, 64, 71, 91, 97, 104, 104, 107, 110, 112, 114, 116, 117, 132, 140, 147, 154, 157, 161, 161, 172, 178, 183, 212, 215, 219, 236, 240, 241, 241, 259, 272, 300, 318, 367, 370, 375, 380, 415, 421, 426, 431, 524, 525, 528, 532, 534, 541, 542, 543, 563, 577, 580, 601, 858, 860, 876, 884, 907, 909, 927, 930, 964, 972, 977, 984, 996, 1017, 1059, 1071, 1081, 1084, 1097, 1114, 1242, 1243, 1298, 1300, 2766, 2767, 2820, 2832]}, "(0, ζ, 0)": {"ζ = 0": [0, 0, 0, 20, 36, 62, 62, 67, 71, 82, 105, 106, 115, 119, 127, 130, 142, 149, 151, 151, 156, 160, 162, 171, 173, 174, 190, 206, 207, 213, 221, 232, 266, 277, 297, 300, 390, 395, 402, 403, 436, 441, 459, 475, 508, 522, 526, 529, 539, 550, 551, 555, 562, 565, 567, 583, 858, 859, 877, 879, 902, 913, 920, 930, 971, 972, 989, 991, 994, 1001, 1022, 1041, 1072, 1094, 1113, 1128, 1242, 1244, 1299, 1300, 2765, 2765, 2957, 2961], "ζ = 1/4*": [9, 10, 18, 20, 40, 61, 62, 67, 71, 76, 105, 106, 116, 119, 127, 130, 141, 145, 150, 152, 160, 162, 162, 171, 173, 173, 189, 198, 213, 218, 220, 231, 267, 275, 298, 300, 391, 395, 402, 403, 436, 440, 461, 472, 510, 519, 527, 529, 540, 547, 551, 556, 564, 565, 569, 581, 858, 859, 877, 879, 903, 910, 923, 929, 971, 972, 989, 990, 995, 1000, 1025, 1038, 1076, 1090, 1116, 1127, 1243, 1243, 1299, 1300, 2765, 2765, 2957, 2960], "ζ = 1/2": [16, 16, 18, 18, 56, 56, 61, 61, 71, 71, 105, 105, 119, 119, 128, 128, 141, 141, 151, 151, 161, 161, 169, 169, 172, 172, 191, 191, 218, 218, 226, 226, 271, 271, 299, 299, 393, 393, 403, 403, 438, 438, 467, 467, 515, 515, 528, 528, 542, 542, 553, 553, 565, 565, 576, 576, 859, 859, 878, 878, 906, 906, 926, 926, 972, 972, 990, 990, 998, 998, 1032, 1032, 1083, 1083, 1122, 1122, 1243, 1243, 1300, 1300, 2765, 2765, 2958, 2958]}, "(0, 0, ζ)": {"ζ = 0": [0, 0, 0, 20, 36, 62, 64, 67, 82, 100, 102, 106, 119, 127, 128, 134, 142, 149, 150, 151, 156, 160, 162, 173, 174, 185, 190, 206, 213, 213, 221, 233, 266, 277, 288, 313, 390, 395, 402, 403, 436, 448, 459, 473, 508, 522, 526, 528, 533, 539, 550, 555, 557, 562, 577, 592, 858, 859, 868, 879, 902, 913, 920, 930, 968, 972, 989, 991, 993, 1001, 1022, 1023, 1072, 1092, 1113, 1144, 1243, 1263, 1299, 1300, 2765, 2765, 2833, 2961], "ζ = 1/4*": [26, 35, 39, 57, 59, 60, 68, 80, 96, 103, 111, 113, 117, 124, 132, 135, 141, 146, 149, 154, 157, 160, 168, 176, 189, 193, 202, 211, 214, 218, 235, 237, 263, 274, 296, 307, 389, 395, 398, 401, 433, 446, 450, 463, 510, 521, 522, 527, 528, 537, 540, 542, 566, 570, 591, 597, 859, 859, 866, 873, 905, 912, 921, 929, 971, 973, 983, 985, 997, 1000, 1023, 1024, 1084, 1089, 1121, 1139, 1255, 1265, 1297, 1298, 2767, 2770, 2828, 2897], "ζ = 1/2": [50, 50, 58, 58, 71, 71, 85, 85, 96, 96, 101, 101, 129, 129, 135, 135, 143, 143, 151, 151, 162, 162, 177, 177, 196, 196, 208, 208, 233, 233, 250, 250, 266, 266, 300, 300, 390, 390, 396, 396, 434, 434, 447, 447, 513, 513, 523, 523, 530, 530, 534, 534, 576, 576, 599, 599, 860, 860, 866, 866, 909, 909, 925, 925, 974, 974, 980, 980, 998, 998, 1025, 1025, 1093, 1093, 1130, 1130, 1266, 1266, 1295, 1295, 2774, 2774, 2832, 2832]}}, "density_of_states": {"bin_width_cm-1": 200, "percent_of_modes": [31, 16, 19, 0, 15, 9, 5, 0, 0, 0, 0, 0, 0, 2, 2]}, "mean_frequency_cm-1": 610, "mean_frequency_by_element_cm-1": {"Sn": 109, "H": 1566, "P": 629, "O": 491}, "debye_temperature_of_the_mean_frequency_K": 1170, "widest_gap_cm-1": 1462, "branch_groups": [{"branches": 34, "range_cm-1": [0, 277], "kinetic_energy_percent": {"O": 54, "Sn": 34, "P": 11}}, {"branches": 2, "range_cm-1": [288, 318], "kinetic_energy_percent": {"O": 83}}, {"branches": 4, "range_cm-1": [367, 403], "kinetic_energy_percent": {"O": 96}}, {"branches": 4, "range_cm-1": [415, 475], "kinetic_energy_percent": {"O": 93}}, {"branches": 12, "range_cm-1": [508, 603], "kinetic_energy_percent": {"O": 75, "P": 23}}, {"branches": 4, "range_cm-1": [858, 884], "kinetic_energy_percent": {"H": 94}}, {"branches": 4, "range_cm-1": [902, 933], "kinetic_energy_percent": {"O": 88}}, {"branches": 12, "range_cm-1": [963, 1145], "kinetic_energy_percent": {"O": 60, "P": 38}}, {"branches": 2, "range_cm-1": [1242, 1267], "kinetic_energy_percent": {"H": 91}}, {"branches": 2, "range_cm-1": [1292, 1300], "kinetic_energy_percent": {"H": 91}}, {"branches": 2, "range_cm-1": [2762, 2776], "kinetic_energy_percent": {"H": 92}}, {"branches": 2, "range_cm-1": [2820, 2967], "kinetic_energy_percent": {"H": 93}}], "zero_point_energy_meV_per_atom": 113.4, "vibrational_free_energy_meV_per_atom": {"50 K": 113, "100 K": 111, "200 K": 101, "298 K": 86, "600 K": 8, "1000 K": -143}, "vibrational_entropy_J_per_K_mol_atoms": {"50 K": 2.0, "100 K": 5.8, "200 K": 12.6, "298 K": 18.1, "600 K": 30.6, "1000 K": 41.6}, "isochoric_heat_capacity_J_per_K_mol_atoms": {"50 K": 3.6, "100 K": 7.5, "200 K": 12.1, "298 K": 15.2, "600 K": 20.3, "1000 K": 22.6}, "isochoric_specific_heat_at_298_K_J_per_g_K": 0.497, "mean_on_site_force_constant_N_per_m": {"Sn": 125, "H": 190, "P": 993, "O": 356}, "rms_displacement_along_one_axis_at_298_K_Å": null, "rms_displacement_along_one_axis_at_0_K_Å": null, "rms_displacement_by_axis_at_298_K_Å": null}, "ground_state": {"method": "r²SCAN+rVV10", "program": "dft", "energy_above_hull_meV_per_atom": 0, "magnetic_order": "none"}, "notes_on_the_results": {"notes": ["No mode is imaginary at the wavevectors that were calculated. Between them the interpolation dips to 5i cm⁻¹ in a few modes, which is probably its own error.", "The zone's boundary is listed only where a wave doubles the cell. The softest mode there has 68% of its kinetic energy on Sn, 22% on O and 10% on P. Sn moves furthest.", "The displacements are unsettled and may be far off, and the sums at 50 to 200 K are less sure than the rest, since they rest on the longest waves, which the interpolation makes too soft.", "A mode at Γ or on the zone's boundary is too soft, beside the calculation's noise, to be sure of its frequency or that it's real.", "The dispersion's lines are in the reciprocal axes of the conventional cell, and run from Γ up to the wave that doubles the primitive cell. A point with * is interpolated, which is least sure for the lowest branches, and can make a real mode imaginary. At ζ = 0 the longitudinal modes have their shift for that direction. Here the interpolation may well make the lowest modes too soft."]}, "run_times": {"this_property": ["r²SCAN+rVV10 single point, 274 runs: from 7 s (28 atoms, 48 k-points) to 2.1 min (112 atoms, 12 k-points) on 16 vCPUs, summing to 2.4 h.", "r²SCAN DFPT permittivity and Born charges with their ground state (28 atoms, 30 k-points, further k-points of its own for the field's response): 31 s on 16 vCPUs (AMD EPYC).", "phonopy, phonon spectrum and thermal properties from given force constants (28 atoms): 11 s on 4 vCPUs (AMD EPYC).", "phonopy, phonon density of states from given force constants (28 atoms): 5 s on 4 vCPUs (AMD EPYC).", "phonopy, phonon dispersion from given force constants (28 atoms): 3 s on 4 vCPUs (AMD EPYC).", "Together these used 39 vCPU-hours."]}}